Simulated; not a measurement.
{"formula": "Cs4MnSe4", "space_group": "Ccce", "property": "relaxed structure and formation energy", "method": {"name": "r²SCAN+rVV10", "program": "dft"}, "notes": ["A learned potential took the relaxation's first steps, and DFT finished it. No distortion of lower symmetry was looked for, except any that an order of spins or orbitals brings, so the crystal may be unstable against one.", "The hull is built from a list of measured and predicted phases of these elements, in the same method. Most of those were relaxed by a learned potential and then loosely by DFT, which in a few left the potential's cell as it was.", "In our tests the cohesive energies of 22 transition metals missed by 0.4 eV per atom on average, and a compound carries its elements' errors in proportion.", "The formation energy is relative to bcc Cs, antiferromagnetic δ-Mn (lower in r²SCAN+rVV10 than its usual form) and trigonal Se.", "r²SCAN+rVV10 can give a metal moments that are too large, or that the real one lacks, and can choose the wrong order."], "caution": "Some of these results are doubtful; see the notes after them.", "values": {"formation_energy_eV_per_atom": -1.166, "energy_above_hull_meV_per_atom": 89, "cohesive_energy_eV_per_atom": 3.1, "band_gap_eV": 0.0, "states_at_fermi_level_per_eV_per_atom": 0.15, "unenhanced_sommerfeld_coefficient_mJ_per_K2_per_mol_of_atoms": 0.36, "density_g_per_cm3": 4.21, "volume_Å3_per_atom": 39.53, "magnetic_order": "ferromagnetic", "kind_of_order_is_decided_in_this_method": false, "net_moment_μB_per_formula_unit": 3.0, "dimensions_of_bonding": 3, "is_polar": false, "nearest_neighbours_Å": {"Mn–Se": 2.34, "Cs–Se": 3.58}, "neighbours": {"Cs": "6 Se at 3.58 to 3.81 Å and 1 Mn at 3.74 Å", "Mn": "4 Se at 2.34 Å [MnSe₄ tetrahedron, angles 100 to 119°]", "Se": "1 Mn at 2.34 Å and 6 Cs at 3.58 to 3.81 Å"}, "lowest_mixture_of_other_formulas": [{"formula": "Cs2MnSe2", "space_group": "Ibam", "share_of_atoms": 0.556, "formation_energy_eV_per_atom": -1.316, "structure_is_from": "the Materials Project"}, {"formula": "Cs2Se2", "space_group": "Pbam", "share_of_atoms": 0.444, "formation_energy_eV_per_atom": -1.179, "structure_is_by_analogy": true}], "energy_above_that_mixture_meV_per_atom": 89}, "structure": {"origin_choice": 2, "cell": {"a": 13.832, "b": 14.134, "c": 7.28}, "sites": [["Cs", "16i", 0.1416, 0.1134, 0.5982], ["Mn", "4a", 0, 0.25, 0.25], ["Se", "16i", 0.0966, 0.1432, 0.0858]], "relaxed_in": "r²SCAN+rVV10", "before_relaxation": {"source": "a calculated one from the Alexandria database", "space_group": "P4_2/nmc", "origin_choice": 2, "cell": {"a": 10.077, "c": 7.45}, "sites": [["Cs", "8g", 0.25, 0.0254, 0.5915], ["Mn", "2a", 0.75, 0.25, 0.75], ["Se", "8g", 0.25, 0.5504, 0.0859]]}}, "notes_on_the_results": {"notes": ["The states at the Fermi level are averaged over about 0.1 eV. Its bands overlap so little that this average may be what gives it most of them, so they and the Sommerfeld coefficient are only rough.", "The crystal's relaxation began in space group P4_2/nmc with 18 atoms in the primitive cell, and didn't keep that symmetry.", "Another structure of this formula, one from Alexandria in space group P4_2/nmc, lies 3 meV per atom above the crystal, which counts as a tie, and has nearly the same volume.", "The magnetic order is undecided, since the lowest states are too close to rank with confidence.", "Any gap is under 0.05 eV, as the valence and conduction bands touch or nearly do. They are at most 0.02 eV apart.", "Its bands, in r²SCAN+rVV10, touch or overlap only slightly, and that functional can close a real gap."], "on_the_method": {"known_error": "On compounds with a large volume per atom in our tests, it missed measured formation enthalpies by 0.06 eV per atom and volumes by 1.7% on average. Its competing phases and elements may have used any of our builds. Put on one zero, their energies agreed within 0.13 meV per atom in nine of ten, but about one magnetic run in fifty ended in another state."}}, "run_times": {"relaxation_and_ground_state": ["The learned potential PET-OMat, first guess at the structure, which DFT may not use (18 atoms): 10 s on 4 vCPUs (Intel Xeon).", "r²SCAN+rVV10 single point (18 atoms, 3×3×3 k-mesh, spin-polarised): 39 s on 4 vCPUs (Intel Xeon).", "r²SCAN+rVV10 single point, 14 runs (spin-polarised): from 10 s (18 atoms, 64 k-points, light settings) to 3.7 min (72 atoms, 24 k-points, light settings) on 16 vCPUs, summing to 11 min.", "r²SCAN+rVV10 relaxation, 8 runs (spin-polarised): from 33 s (18 atoms, 175 k-points, 2 steps) to 16 min (72 atoms, 32 k-points, 10 steps) on 16 vCPUs, summing to 26 min.", "r²SCAN+rVV10 single point with band energies, 5 runs (18 atoms, 128 k-points, spin-polarised): from 34 s (bands at 31 k-points) to 64 s (bands at 8 k-points) on 16 vCPUs, summing to 4.2 min.", "Together these used 11 vCPU-hours."]}}